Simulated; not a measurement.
{"formula": "BaSr4Zn", "space_group": "P4/mmm", "property": "plasma frequency and Fermi velocity", "method": {"name": "r²SCAN", "program": "The DFT code and BoltzTraP2 26.3.1", "known_error": "In our tests on 28 metals, its plasma frequencies missed the measured ones by 13% in the median and were mostly too high, most of all in the magnets Fe and FeSn, at 1.7 and 2.6 times the measured."}, "notes": ["BoltzTraP2 interpolated the bands from 207 irreducible k-points. The sums over the Fermi surface are at 300 K, without spin–orbit coupling. The plasma frequency is Drude's, unscreened. All electrons are taken to have one mean free path λ, which isn't calculated. Correlations that make electrons heavier are left out.", "These are the figures of the magnetic order that is given, and can change much with that order.", "The remaining notes are on the crystal's structure and ground state.", "r²SCAN can give a metal moments that are too large, or that the real one lacks, and can choose the wrong order."], "caution": "The crystal's structure or ground state is in some doubt; see the notes after the results.", "structure": {"cell": {"a": 4.09, "c": 17.251}, "sites": [["Ba", "1a", 0, 0, 0], ["Sr", "2g", 0, 0, 0.3933], ["Sr", "2h", 0.5, 0.5, 0.2001], ["Zn", "1d", 0.5, 0.5, 0.5]], "relaxed_in": "r²SCAN", "starting_structure": "a calculated one from the Alexandria database"}, "values": {"plasma_frequency_eV": 2.6, "rms_fermi_velocity_1e5_m_per_s": 4.37, "resistivity_times_mean_free_path_1e-16_ohm_m2": 35.2, "lowest_plasma_frequency_eV": 1.66, "highest_plasma_frequency_eV": 2.96, "resistivity_times_mean_free_path_along_best_axis_1e-16_ohm_m2": 27.6, "resistivity_times_mean_free_path_along_worst_axis_1e-16_ohm_m2": 78.4, "spin_polarisation_of_current_percent": -4}, "ground_state": {"method": "r²SCAN", "program": "dft", "energy_above_hull_meV_per_atom": 23, "magnetic_order": "ferromagnetic", "kind_of_order_is_decided_in_this_method": false}, "notes_on_the_results": {"notes": ["The plasma frequency is 2.96 eV in the ab plane and 1.66 along c, with a root mean square of 2.60.", "The resistivity times λ is 27.6 × 10⁻¹⁶ Ω m² in the ab plane and 78.4 along c, with a harmonic mean of 35.2.", "The mean plasma frequency is 1.80 eV for the majority spin and 1.87 eV for the minority spin, which add in squares. In these sums the two spins have 0.30 and 0.35 states per eV and atom, with root-mean-square velocities of 4.48 and 4.27 × 10⁵ m/s. With one relaxation time, the current's spin polarisation is 4%, in favour of the minority spin.", "The remaining notes are on the crystal's structure and ground state.", "The magnetic order is undecided, since no order with opposed spins was tried."]}, "run_times": {"this_property": ["r²SCAN single point with band energies, 5 runs (6 atoms, 288 k-points, spin-polarised): from 19 s (bands at 40 k-points) to 33 s (bands at 320 k-points) on 16 vCPUs (AMD EPYC), summing to 2.2 min.", "BoltzTraP2, band interpolation and Boltzmann transport, 3 runs (6 atoms, 13 bands): from 5 s (40 irreducible k-points) to 6 s (207 irreducible k-points) on 4 vCPUs (AMD EPYC), summing to 16 s.", "Together these used 36 vCPU-minutes."]}}